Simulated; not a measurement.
{"material": "amorphous B₇₃C₂₇ at 1.938 g/cm³", "family": "covalent amorphous films", "design": {"base": "B", "second": "C", "second_percent": 27, "third": null, "third_percent": 0, "fourth": null, "fourth_percent": 0, "packing": 72}, "nominal_atomic_percent": {"B": 73.0, "C": 27.0}, "method": "Learned potentials (NEPs) cooled 6 melts of about 100 atoms (starting temperature 2800 to 3300 K) at 6 to 26 K/ps, at the design's density. Of several coolings of each, the amorphous one of lowest energy was annealed by the learned potential PET-MAD. The amorphous ones were 6 from NEP89. r²SCAN+rVV10 then relaxed each glass's atoms at 0 K. Springs hindered gas molecules from forming while it was hot, and where there is Si they also hinder any O from bonding to C or H. The density is an input. So fast a quench leaves far more dangling bonds than a real film has, and the composition may really crystallise or unmix. VASP then calculated the cells in r²SCAN+rVV10 at one k-point, without spin. A cell counts as relaxed if no force is over 0.15 eV/Å. A learned potential proposes how the ions follow a strain or a field, and directions in which it slides are pinned. That can leave one cell's modulus a fifth too high. The moduli are Voigt's averages, an upper bound. Neighbours are counted within 0.4 Å of the sum of their covalent radii but not across four-membered rings, and their means are over the atoms other than hydrogen. The mean bond length averages each kind of bond's median, and leaves out bonds to hydrogen. The formation energy is from the elements' crystals and molecules, whose runs had their own cutoff and k-meshes, with no correction. The electrons' responses are plain r²SCAN's. The spectrum is of independent electrons on a finer mesh, with the empty bands raised by HSE06's shift. The index is at 633 nm, from ε∞ in a finite field, with that spectrum's dispersion. A defect's absorption can pull a cell's index below √ε∞.", "check_against_measurements": {"summary": "Against measurements on deposited films, at their measured densities, this method's mean error, and its root-mean-square error in a change, were: Young's modulus 15% high and 31% (9 cases, and 4 with no value); index 31% high and 76% (10 cases, and 7 with no value); dielectric constant κ 4% low and 23% (13 cases, and 1 with no value). Over amorphous materials of all sorts, they were 1% high and 2% for 50 bond lengths, and 1% high and 13% for 53 coordination numbers. The index did no better than predicting no change. No formation energy or thermal conductivity was compared.", "properties": {"Young's modulus": {"bar": "missed, with an error in a change of 31%, against a bar of 22% and 143% for predicting no change", "least_change_taken_as_resolved": "37%"}, "dielectric constant κ": {"bar": "missed, with an error in a change of 23%, against a bar of 15% and 40% for predicting no change", "least_change_taken_as_resolved": "27%"}, "mean bond length": {"bar": "missed, with an error in a change of 2.7% among films, against a bar of 2% and 22% for predicting no change", "least_change_taken_as_resolved": "4%"}, "mean coordination number": {"bar": "missed, with an error in a change of 13% (15% among films), against a bar of 10% and 69% for predicting no change", "least_change_taken_as_resolved": "17%"}}, "failed": {"refractive index": "an error in a change of 76%, against a bar of 3.5% and 18% for predicting no change"}}, "density_g_per_cm3": {"mean": 1.938, "standard_error": 0.0, "cells": 6}, "youngs_modulus_gpa": {"mean": 214.175, "standard_error": 5.632, "cells": 6}, "mean_coordination": {"mean": 4.58, "standard_error": 0.028, "cells": 6}, "mean_bond_length_angstrom": {"mean": 1.716, "standard_error": 0.006, "cells": 6}, "formation_energy_ev_per_atom": {"mean": 0.372, "standard_error": 0.012, "cells": 6}, "pressure_gpa": {"mean": -7.171, "standard_error": 1.303, "cells": 6}, "reuss_lower_bound_on_youngs_modulus_gpa": 199.479, "neighbours": {"B": {"B": {"number": 3.575, "median_distance_angstrom": 1.808}, "C": {"number": 1.265, "median_distance_angstrom": 1.604}}, "C": {"B": {"number": 3.42, "median_distance_angstrom": 1.604}, "C": {"number": 0.457, "median_distance_angstrom": 1.465}}}, "notes_on_the_results": {"remarks": ["Cell 1 gave no response to a field. Its ε∞ was very uneven or far too large, as a level in the gap can make it, and is left out.", "Cell 2 gave no response to a field. Its gap in r²SCAN is under 0.25 eV, which is too narrow for a finite field.", "Cell 4 gave no response to a field. Its gap in r²SCAN is under 0.25 eV, which is too narrow for a finite field.", "HSE06's highest filled and lowest empty levels at Γ, which may be a defect's, lie 1.00, 0.27, 0.94, 0.48 eV apart in the cells. It puts the six levels on each side of the gap 0.51 eV further apart, on average, than r²SCAN does."]}, "run_times": ["melt and quenches on learned NEPs in LAMMPS, and an anneal on PET-MAD-S 1.6, 6 runs (99 to 101 atoms): 3,958 to 4,225 s each on 4 vCPUs (Intel Xeon).", "r²SCAN+rVV10 relaxation in VASP, 6 runs (99 to 101 atoms): 392 to 962 s each on 16 vCPUs (AMD EPYC, Intel Xeon).", "r²SCAN response to a field in VASP, 2 runs (99 atoms): 570 to 698 s each on 16 vCPUs (Intel Xeon).", "r²SCAN response to a field in VASP (again, by damped steps, as the Born charges had missed their sum rule) (99 atoms): 1,483 s on 16 vCPUs (Intel Xeon).", "r²SCAN+rVV10 force constants in VASP, 2 runs (99 atoms): 543 to 643 s each on 16 vCPUs (AMD EPYC).", "r²SCAN+rVV10 elastic constants in VASP, 6 runs (99 to 101 atoms): 712 to 1,481 s each on 16 vCPUs (AMD EPYC, Intel Xeon).", "HSE06 levels in VASP, 4 runs (99 to 101 atoms): 53 to 122 s each on 16 vCPUs (AMD EPYC).", "r²SCAN optical spectrum in VASP, 4 runs (99 to 101 atoms): 155 to 268 s each on 16 vCPUs (AMD EPYC, Intel Xeon).", "r²SCAN response to a field in VASP, with no result, 2 runs: 31 to 45 s each on 16 vCPUs (AMD EPYC)."]}